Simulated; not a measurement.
{"formula": "Mg3NiIn", "space_group": "Pmma", "property": "plasma frequency and Fermi velocity", "method": {"name": "r²SCAN", "program": "The DFT code and BoltzTraP2 26.3.1", "known_error": "In our tests on 28 metals, its plasma frequencies missed the measured ones by 13% in the median and were mostly too high, most of all in the magnets Fe and FeSn, at 1.7 and 2.6 times the measured."}, "notes": ["BoltzTraP2 interpolated the bands from 1248 irreducible k-points. The sums over the Fermi surface are at 300 K, without spin–orbit coupling. The plasma frequency is Drude's, unscreened. All electrons are taken to have one mean free path λ, which isn't calculated. Correlations that make electrons heavier are left out."], "values": {"plasma_frequency_eV": 5.11, "rms_fermi_velocity_1e5_m_per_s": 7.59, "resistivity_times_mean_free_path_1e-16_ohm_m2": 15.5, "lowest_plasma_frequency_eV": 4.32, "highest_plasma_frequency_eV": 5.51, "resistivity_times_mean_free_path_along_best_axis_1e-16_ohm_m2": 13.7, "resistivity_times_mean_free_path_along_worst_axis_1e-16_ohm_m2": 20.2}, "structure": {"cell": {"a": 8.682, "b": 2.988, "c": 7.404}, "sites": [["Mg", "2e", 0.25, 0, 0.0498], ["Mg", "4i", 0.0488, 0, 0.7147], ["Ni", "2b", 0, 0.5, 0], ["In", "2f", 0.25, 0.5, 0.4234]], "relaxed_in": "r²SCAN", "starting_structure": "a calculated one from the Alexandria database"}, "ground_state": {"method": "r²SCAN", "program": "dft", "energy_above_hull_meV_per_atom": 70, "magnetic_order": "none"}, "notes_on_the_results": {"notes": ["The plasma frequency is 5.51 eV along b, 5.42 along a and 4.32 along c, with a root mean square of 5.11. On their own k-mesh, these sums have 0.33 states per eV and atom at the Fermi level.", "The resistivity times λ is 13.7 × 10⁻¹⁶ Ω m² along b, 14.1 along a and 20.2 along c, with a harmonic mean of 15.5."]}, "run_times": {"this_property": ["r²SCAN single point with band energies, 7 runs (10 atoms, 240 k-points): from 10 s (bands at 84 k-points) to 29 s (bands at 1,248 k-points) on 16 vCPUs (AMD EPYC), summing to 1.7 min.", "BoltzTraP2, band interpolation and Boltzmann transport, 4 runs (10 atoms, 6 bands): from 7 s (84 irreducible k-points) to 20 s (1,248 irreducible k-points) on 4 vCPUs (AMD EPYC), summing to 50 s.", "Together these used 31 vCPU-minutes."]}}